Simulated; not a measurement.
{"formula": "HgUO4", "space_group": "Cmmm", "property": "refractive index and optical absorption", "method": {"name": "r²SCAN+rVV10 by independent particles, moved to HSE06's gap, without excitons, local fields, phonons or spin–orbit coupling", "program": "dft", "known_error": "In our tests on 54 crystals with direct gaps over 1.2 eV, it missed the refractive index measured below the gap by 3% on average, while Abbe numbers were about a quarter too high, and absorption near the edge was often only half the measured."}, "notes": ["The onsets share the error of HSE06's gap.", "Coordinates of k are in the reciprocal axes of the conventional cell.", "The remaining notes are on the crystal's structure and ground state.", "Where empty 5f levels set the gap, that in r²SCAN+rVV10 can be far narrower than a hybrid functional's, and we haven't tested it against measurement.", "With spin–orbit coupling a gap in r²SCAN+rVV10 is usually too narrow, so it needn't be nearer the real one than the gap without."], "caution": "Some of these results are doubtful; see the notes after them.", "values": {"refractive_index_at_long_wavelengths": 2.12, "electronic_permittivity": 4.5, "refractive_index_at_589_nm": 2.18, "refractive_index_at_589_nm_by_polarisation": {"along a": 2.12, "along b": 2.22, "along c": 2.2}, "birefringence_at_long_wavelengths": 0.109, "birefringence_at_589_nm": 0.101, "abbe_number": 24, "onset_of_direct_absorption_at_1_per_μm_eV": 3.82, "onset_above_band_gap_eV": 0.39, "onset_of_direct_absorption_at_10_per_μm_eV": 4.1, "direct_absorption_at_589_nm_per_μm": 0, "efficiency_of_an_ideal_solar_cell_0.5_μm_thick_by_direct_absorption_percent": 0.3}, "structure": {"cell": {"a": 6.677, "b": 7.367, "c": 3.686}, "sites": [["Hg", "2a", 0, 0, 0], ["U", "2c", 0.5, 0, 0.5], ["O", "4g", 0.3068, 0, 0], ["O", "4j", 0, 0.2487, 0.5]], "relaxed_in": "r²SCAN+rVV10", "starting_structure": "a calculated one, made by putting other elements into a structure from the Materials Project or the Crystallography Open Database and relaxing it with the learned potential PET-OMat"}, "ground_state": {"method": "r²SCAN+rVV10", "program": "dft", "energy_above_hull_meV_per_atom": 0, "magnetic_order": "none"}, "notes_on_the_results": {"notes": ["Every transition is moved up by 1.68 eV, which makes the least direct gap 3.71 eV, as in HSE06. The band gap in HSE06 is 3.42 eV, and without phonons nothing is absorbed between the two.", "The transition across r²SCAN+rVV10's least direct gap, at the zone-boundary point k = (0.5, 0.5, 0), is forbidden or nearly so: its Kane energy 2|p|²/m is under 0.01 eV. No transition at that point up to 3.0 eV higher has a mean Kane energy of 1 eV.", "Some polarisation reaches 1 per μm at 3.79 eV, and at 3.95 eV all of them do, a spread of 0.16 eV. By axis, it is first reached at 3.79 eV along a, 3.95 eV along b and 3.80 eV along c.", "Up to 11 eV, the mean ε₂, smoothed by 0.1 eV, has peaks of 2.6 at 4.6 eV and 6.0 at 8.4 eV.", "With an empty 5f shell, the real absorption can begin far under HSE06's gap. UO₃'s begins about 1 eV under it (Wei et al., Chem. Sci. 16, 6744, 2025), and uranyl salts absorb from 2.5 eV (Skrodzki et al., Sci. Rep. 8, 11629, 2018), though our HSE06 gives UO₂F₂ a gap of 5.0 eV. If p, d or f levels of Hg and uranium form a band edge, spin–orbit coupling mixes them, which can brighten a weak or forbidden transition, though not one that parity forbids, and can shrink the spread between polarisations. r²SCAN+rVV10 misplaces the f levels of uranium, so the transitions from or to them are unreliable.", "Spin–orbit coupling, which is left out, narrows the least direct gap by 0.29 eV, and may move the onsets by as much.", "A uranyl group also absorbs light from about 2.5 eV (Skrodzki et al., 2018, Sci. Rep. 8, 11629), by an excitation within the group, which a band gap leaves out."]}, "run_times": {"this_property": ["HSE06 single point with band energies (6 atoms, 90 k-points, bands at 5 k-points): 20 s on 16 vCPUs (AMD EPYC 9R45).", "r²SCAN+rVV10 single point with independent-particle optics (6 atoms, 180 k-points, 45-point k-mesh for the optics, 61 bands, k·p interpolation between the k-points): 44 s on 4 vCPUs (Intel Xeon).", "r²SCAN+rVV10 single point with independent-particle optics (6 atoms, 180 k-points, 1 k-point for the optics, 22 empty bands): 6 s on 4 vCPUs (AMD EPYC).", "Together these used 8.7 vCPU-minutes."]}}